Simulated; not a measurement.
{"formula": "C13H15NO4", "space_group": "P-1", "property": "relaxed structure and formation energy", "method": {"name": "r²SCAN+rVV10", "program": "dft", "known_error": "On molecular and organic crystals with hydrogen in our tests, none with a Hubbard U, it put 14 formation energies 0.1 eV per atom below their measured enthalpies, and made volumes 5% too small, on average. Its competing phases and elements may have used any of our builds. Put on one zero, their energies agreed within 0.13 meV per atom in nine of ten, but about one magnetic run in fifty ended in another state."}, "notes": ["The hull is built from a list of measured and predicted phases of these elements, in the same method. Most of those were relaxed by a learned potential and then loosely by DFT, which in a few left the potential's cell as it was.", "The formation energy leaves out zero-point energy, which matters with so much hydrogen.", "The cohesive energy is relative to free atoms, and not to free molecules.", "An organic compound can lie far above the hull and still keep, since its bonds change only over high barriers.", "The groups are judged by their atoms' distances, and leave out bonds to metals.", "A label such as C1 counts that element's sites, in the structure's order.", "The formation energy is relative to graphite, H₂ molecules, O₂ molecules and N₂ molecules.", "Our list of phases has no other structure of this formula, so none was compared.", "In a crystal of molecules, the gap in r²SCAN+rVV10 was typically 35 to 45% narrower than by G₀W₀ in our tests."], "structure": {"cell": {"a": 6.672, "b": 8.468, "c": 10.423, "alpha": 86.27, "beta": 86.38, "gamma": 83.72}, "sites": [["C", "2i", 0.0075, 0.3681, 0.35], ["C", "2i", 0.0227, 0.7523, 0.5552], ["C", "2i", 0.0624, 0.8459, 0.183], ["C", "2i", 0.1035, 0.6181, 0.7593], ["C", "2i", 0.162, 0.8588, 0.5699], ["C", "2i", 0.1966, 0.7362, 0.1005], ["C", "2i", 0.2443, 0.724, 0.7745], ["C", "2i", 0.272, 0.8468, 0.6806], ["C", "2i", 0.3072, 0.2146, 0.0279], ["C", "2i", 0.3654, 0.7137, 0.8912], ["C", "2i", 0.4079, 0.9648, 0.7044], ["C", "2i", 0.433, 0.2234, 0.1417], ["C", "2i", 0.4829, 0.3517, 0.6108], ["H", "2i", 0.0204, 0.0595, 0.8742], ["H", "2i", -0.0423, 0.7784, 0.2424], ["H", "2i", 0.0652, 0.2357, 0.5296], ["H", "2i", 0.1155, 0.4523, 0.3612], ["H", "2i", 0.0798, 0.5247, 0.8332], ["H", "2i", 0.1579, 0.899, 0.2459], ["H", "2i", 0.1887, 0.9512, 0.4962], ["H", "2i", 0.1653, 0.168, 0.0601], ["H", "2i", 0.2732, 0.3343, 0.9838], ["H", "2i", 0.3254, 0.4004, 0.626], ["H", "2i", 0.3517, 0.3011, 0.212], ["H", "2i", 0.3914, 0.5916, 0.9316], ["H", "2i", 0.3866, 0.1382, 0.9566], ["H", "2i", 0.4191, 0.5711, 0.3496], ["H", "2i", 0.5206, 0.3403, 0.508], ["O", "2i", 0.2513, 0.5979, 0.1299], ["O", "2i", 0.2501, 0.8099, 0.9868], ["O", "2i", 0.461, 0.0635, 0.2018], ["O", "2i", 0.4798, 0.7976, 0.3198], ["N", "2i", 0.3883, 0.1005, 0.6405]], "relaxed_in": "r²SCAN+rVV10", "before_relaxation": {"source": "a measured one from the Crystallography Open Database", "space_group": "P-1", "cell": {"a": 6.954, "b": 8.706, "c": 10.605, "alpha": 86.06, "beta": 86.8, "gamma": 83.38}, "sites": [["C", "2i", 0.0008, 0.366, 0.3408], ["C", "2i", 0.0239, 0.7499, 0.5665], ["C", "2i", 0.0819, 0.8464, 0.1817], ["C", "2i", 0.1073, 0.6206, 0.7648], ["C", "2i", 0.157, 0.8545, 0.579], ["C", "2i", 0.2, 0.7372, 0.0988], ["C", "2i", 0.2407, 0.7245, 0.7798], ["C", "2i", 0.264, 0.8431, 0.6871], ["C", "2i", 0.3224, 0.2163, 0.0296], ["C", "2i", 0.3604, 0.7143, 0.8934], ["C", "2i", 0.3961, 0.9592, 0.7083], ["C", "2i", 0.4468, 0.2251, 0.1397], ["C", "2i", 0.4707, 0.3338, 0.6107], ["H", "2i", 0.006, 0.083, 0.868], ["H", "2i", 0.014, 0.794, 0.243], ["H", "2i", 0.047, 0.238, 0.509], ["H", "2i", 0.091, 0.441, 0.35], ["H", "2i", 0.094, 0.541, 0.8286], ["H", "2i", 0.159, 0.907, 0.21], ["H", "2i", 0.182, 0.937, 0.513], ["H", "2i", 0.199, 0.18, 0.055], ["H", "2i", 0.287, 0.324, 0.988], ["H", "2i", 0.338, 0.383, 0.639], ["H", "2i", 0.381, 0.2964, 0.2015], ["H", "2i", 0.383, 0.607, 0.9259], ["H", "2i", 0.387, 0.156, 0.97], ["H", "2i", 0.438, 0.601, 0.366], ["H", "2i", 0.474, 0.327, 0.512], ["O", "2i", 0.2457, 0.6026, 0.1253], ["O", "2i", 0.2542, 0.8082, 0.9887], ["O", "2i", 0.4745, 0.0695, 0.2003], ["O", "2i", 0.4903, 0.8124, 0.3215], ["N", "2i", 0.376, 0.0895, 0.644]]}}, "values": {"formation_energy_eV_per_atom": -0.229, "energy_above_hull_meV_per_atom": 244, "cohesive_energy_eV_per_atom": 4.82, "band_gap_eV": 2.99, "gap_is_direct": false, "least_direct_gap_eV": 3.06, "density_g_per_cm3": 1.42, "volume_Å3_per_atom": 8.84, "magnetic_order": "none", "covalent_groups_of_non_metals_per_formula_unit": {"C13H15NO4": 1}, "dimensions_of_bonding": 0, "is_polar": false, "nearest_neighbours_Å": {"C–H": 1.08, "C–O": 1.21, "C–N": 1.29, "C–C": 1.39, "O–N": 1.4}, "neighbours": {"C1, C2, C4 and C5": "1 H at 1.08 Å and 2 C at 1.39 to 1.40 Å (C–C–C 120°)", "C3 and C9": "3 H at 1.09 Å and 1 C at 1.49 to 1.51 Å", "C6": "2 O at 1.21 and 1.35 Å (123° apart) and 1 C at 1.49 Å", "C7 and C8": "3 C at 1.39 to 1.50 Å", "C10 and C12": "1 H at 1.09 Å, 1 O at 1.45 to 1.46 Å and 2 C at 1.50 to 1.51 Å", "C11": "1 N at 1.29 Å, 1 O at 1.35 Å and 1 C at 1.46 Å", "C13": "3 H at 1.09 Å and 1 O at 1.42 Å", "H1, H2, H3, H4, H5, H6, H7, H8, H9, H10, H11, H12, H13, H14 and H15": "1 C at 1.08 to 1.09 Å", "O1": "1 C at 1.21 Å", "O2 and O3": "2 C at 1.35 to 1.46 Å (118° apart)", "O4": "1 N at 1.40 Å and 1 C at 1.42 Å (N–O–C 108°)", "N": "1 C at 1.29 Å and 1 O at 1.40 Å (C–N–O 111°)"}, "lowest_mixture_of_other_formulas": [{"formula": "C", "share_of_atoms": 0.364}, {"formula": "H2O", "space_group": "R-3", "share_of_atoms": 0.273, "formation_energy_eV_per_atom": -1.067, "structure_is_from": "the Materials Project"}, {"formula": "NH3·H2O", "space_group": "Pbca", "share_of_atoms": 0.212, "formation_energy_eV_per_atom": -0.675}, {"formula": "CH4", "space_group": "I-43m", "share_of_atoms": 0.151, "formation_energy_eV_per_atom": -0.258, "structure_is_from": "the Materials Project"}], "energy_above_that_mixture_meV_per_atom": 244}, "measured": ["The calculation began from the structure of COD 1517457 (Takesue et al., Organic letters, 2014, doi:10.1021/ol502225p)."], "notes_on_the_results": {"notes": ["DFT reaches this structure both by itself and after a learned potential has taken the relaxation's first steps. No distortion of lower symmetry was looked for, except any that an order of spins or orbitals brings, so the crystal may be unstable against one.", "Its volume ends 8% smaller than in the measured structure from which it began. The calculation leaves out thermal and zero-point expansion.", "The strongest bonds, judged by their lengths, form separate C₁₃H₁₅O₄N groups, and the shortest contact between those is H–H at 2.35 Å. Between atoms other than H it is C–O at 3.16 Å.", "No moments survive from a start with parallel spins.", "The band gap is indirect, from Γ to the zone-boundary point k = (0.5, 0, 0). The least direct gap lies at the zone-boundary point k = (0.5, 0, 0). Here k is in the reciprocal axes of the conventional cell."]}, "run_times": {"relaxation_and_ground_state": ["The learned potential PET-MAD, first guess at the structure, which DFT may not use (66 atoms): 59 s on 4 vCPUs (AMD EPYC).", "r²SCAN+rVV10 single point, 2 runs (66 atoms, 18 k-points, spin-polarised): 31 to 39 s each on 16 vCPUs (Intel Xeon).", "r²SCAN+rVV10 relaxation, 4 runs (66 atoms): from 17 s (18 k-points, 2 steps) to 56 s (18 k-points, 15 steps) on 16 vCPUs (Intel Xeon), summing to 2.6 min.", "r²SCAN+rVV10 single point with band energies, 2 runs (66 atoms, 18 k-points): 27 s (bands at 30 k-points) and 34 s (bands at 73 k-points) on 16 vCPUs (Intel Xeon).", "Together these used 81 vCPU-minutes."]}}